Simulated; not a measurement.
{"formula": "BiTeO4F", "space_group": "C2/m", "property": "band gap", "method": {"name": "HSE06, without phonons or spin–orbit coupling, but for the values that name the coupling", "program": "dft", "known_error": "In our tests on 56 compounds of Tl, Pb or Bi, HSE06 without spin–orbit coupling missed the measured gap by 0.5 eV on average, and was usually too wide."}, "notes": ["HSE06's band edges were sought on its k-mesh, at points where the ground state's bands lie at or near their edges, and where its own levels pointed to a narrower gap. So a place that symmetry doesn't fix is usually taken from those bands, and is only rough.", "The change that spin–orbit coupling makes to the gap is from HSE06 made self-consistent with it.", "In our tests on 16 gaps under 4 eV, HSE06 with the coupling was 0.2 eV narrower than measured on average, and it can be 1 eV narrower in an ionic crystal.", "Coordinates of k are in the reciprocal axes of the conventional cell."], "structure": {"cell": {"a": 9.622, "b": 7.41, "c": 7.114, "beta": 106.3}, "sites": [["Bi", "4i", 0.2, 0, 0.1308], ["Te", "4i", 0.3516, 0, 0.7062], ["O", "4i", 0.2223, 0, 0.4648], ["O", "4i", 0.4599, 0, 0.2865], ["O", "8j", 0.1889, 0.3136, 0.1485], ["F", "4i", 0.0209, 0, 0.8316]], "relaxed_in": "r²SCAN", "starting_structure": "a calculated one from the Alexandria database"}, "values": {"band_gap_eV": 3.63, "gap_type": "direct", "valence_top_at": "near k = (0.01, 0.48, 0.49)", "conduction_bottom_at": "near k = (0.01, 0.48, 0.49)", "least_direct_gap_eV": 3.63, "band_gap_with_spin_orbit_eV": 3.37, "least_direct_gap_with_spin_orbit_eV": 3.37}, "ground_state": {"method": "r²SCAN", "program": "dft", "energy_above_hull_meV_per_atom": 138, "band_gap_eV": 2.77, "band_gap_with_spin_orbit_eV": 2.56, "magnetic_order": "none"}, "run_times": {"this_property": ["HSE06 single point with band energies, 2 runs (14 atoms): 12 s (18 k-points, bands at 2 k-points) and 21 s (45 k-points, bands at 7 k-points) on 16 vCPUs (AMD EPYC).", "HSE06+SOC single point with band energies (14 atoms, 18 k-points, bands at 2 k-points): 84 s on 16 vCPUs (AMD EPYC).", "Together these used 31 vCPU-minutes."]}}